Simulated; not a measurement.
{"title": "Cl* → Cl(g), at a surface Ga atom on GaAs(001)-c(4×4)α", "sort": "desorption of a radical", "process": "epitaxy on GaAs from the vapour, or its doping, pretreatment or contamination", "equation": "Cl* → Cl(g)", "surface": "GaAs(001)-c(4×4)α: blocks of three Ga–As dimers on a whole layer of As. It is clean but for the reacting site. The site is the two atoms of one dimer (Ga and As), of which the first bears Cl and the second nothing. The step takes place at the first of those two atoms. That dimer is the middle one of its block. In the equation, * marks a group on the surface.", "series": [{"series": "desorption of a radical, as the reaction changes (crystal: GaAs; face: (001)-c(4×4)α; cover of the other sites: none; other atom's group: nothing; at a surface Ga atom)", "what_changes": "the reaction", "here": "Cl* → Cl(g)"}, {"series": "desorption of a radical, as the face changes (reaction: Cl* → Cl(g); crystal: GaAs; cover of the other sites: none; other atom's group: nothing)", "what_changes": "the face", "here": "(001)-c(4×4)α, at a surface Ga atom"}], "method": {"slab": "The slab has 8 atomic layers, and was built at the bulk's r²SCAN+rVV10 lattice constants. Its lowest two layers are held, as is the underside's ending of H on three dangling bonds in four. The top's reconstruction and cover were chosen, and weren't tested against others. For this record DFT relaxed all but the 28 held atoms of the slab's 75 (Ga₂₇As₃₅H₁₂Cl), in a periodic cell of 11.30 by 11.30 Å at 90° (1.28 nm²) that is 25 Å high.", "dft": "Plane-wave PAW DFT in our DFT code, with a cutoff of 510 eV (around which the plane waves fade out), a 2×2 mesh of k-points shifted from Γ by 0.5 and 0.5 of a step, Gaussian smearing of 0.02 eV and a dipole correction. Each gas is one molecule in a box, at the same cutoff. Structures were converged on r²SCAN+rVV10's own forces, to 0.03 eV/Å unless a doubt says otherwise, by our optimiser, in which a learned potential only chooses the next point. Each energy is then a single point with a search for lower electronic states, magnetic ones included. The values in HSE06-D3(BJ), rev-vdW-DF2 and RPBE are such single points on r²SCAN+rVV10's structures, and not those methods' own minima or saddles. RPBE has no dispersion term, so can put a state that dispersion binds, as it does a large adsorbed molecule, far too high. The values on a finer k-mesh are single points on the same structures. VASP 6.6.1 repeated r²SCAN+rVV10's single points, with its own PAW datasets and a cutoff of 600 eV.", "search": "Where a state's sites or forms were searched, that was done with the potential PET-MAD (PET-MAD-S 1.6, learned from r²SCAN without spin), with D3(BJ) added. DFT relaxed the lowest few, and its lowest is given, passing over any that were seen to have split or swapped atoms. A lower form may exist."}, "known_errors": ["Too few measurements were found to check this sort of step. Against the measured barrier to methyl's desorption from GaAs(001), whose face and coverage needn't be ours, r²SCAN+rVV10 was 0.37 eV too low (19% of its size). On the same structures the error was 0.26 eV (13%) in HSE06-D3(BJ), 0.36 eV (18%) in rev-vdW-DF2, 0.74 eV (38%) in RPBE.", "On our structures, mostly of non-metals, VASP's single points repeated 133 of r²SCAN+rVV10's barriers to 0.008 eV on average (1% of their mean size), and 159 reaction energies to 0.012 eV (1%). A finer k-mesh moved such values by under 0.01 eV on average (under 1%), and by 0.17 eV at most.", "Energies are electronic ones, extrapolated to no smearing, with no zero-point, thermal or entropy terms and no spin–orbit coupling. They hold for this slab and coverage, and the slab's size wasn't varied for this case."], "values": [{"quantity": "desorption energy", "definition": "The energy that it takes to break the Ga–Cl bond and carry the radical to the gas, with the surface relaxed before and after. No path between the two was calculated.", "eV": {"r²SCAN+rVV10": 3.22, "HSE06-D3(BJ)": 3.0, "rev-vdW-DF2": 3.19, "RPBE": 2.92, "r²SCAN+rVV10 on a finer k-mesh": 3.21}, "agreement": "The slab's 3 methods with dispersion agree on the sign, and span 0.22 eV, or 7% of r²SCAN+rVV10's value. RPBE, without dispersion, has the same sign as r²SCAN+rVV10."}], "notes": ["HSE06-D3(BJ)'s values are less sure, since the program warned of the state “the surface before” (gap may close)."], "states": {"about": "All of these are r²SCAN+rVV10's, unless a key names another method. An atom's number is its place in the cell, and a bonded neighbour is any atom within about 1.3 times the sum of the covalent radii, which at a saddle can be a mere contact. Bader's charges are left out where their basins were doubtful, and on a slab with covalent bonds between like atoms, where their signs can mislead. Löwdin's are on another scale, and are too positive by the electrons that their orbitals miss, as their mean shows. Atoms' moments are Hirshfeld's. A slab's gap and edges are those of the whole thin slab at its k-points, surface states and underside included, so they aren't the material's own. Those points omit Γ, so they can overstate even the slab's gap, and serve only to compare states. The dipole is the whole cell's, and is positive where its positive end is on top.", "each": [{"state": "the surface before", "formula": "Ga₂₇As₃₅H₁₂Cl", "forms_relaxed_by_dft": 2, "bonded_neighbours_Å": {"Ga4": "Cl75 2.17, As10 2.49, As11 2.49, As6 2.53", "Cl75": "Ga4 2.17"}, "loewdin_charges_e": {"Ga4": 0.28, "Cl75": -0.28, "mean of all atoms": 0.03}, "moments_muB": {"cell": 1.0, "As8": 0.11, "As13": 0.11}, "gap_eV": {"r²SCAN+rVV10": 0.09, "HSE06-D3(BJ)": 0.14}, "band_edges_from_the_vacuum_eV": {"HSE06-D3(BJ)": {"highest_filled": -5.95, "lowest_empty": -5.81}}, "dipole_e_Å": -0.79, "positions_Å": "Ga4 6.40 6.40 16.70; As6 8.18 8.18 16.80; As10 7.11 4.36 15.46; As11 4.36 7.11 15.46; Cl75 5.90 5.90 18.75"}, {"state": "the surface after", "formula": "Ga₂₇As₃₅H₁₂", "forms_relaxed_by_dft": 2, "bonded_neighbours_Å": {"Ga4": "As10 2.40, As11 2.40, As6 2.47"}, "loewdin_charges_e": {"Ga4": 0.25, "mean of all atoms": 0.03}, "gap_eV": {"r²SCAN+rVV10": 1.15, "HSE06-D3(BJ)": 1.6}, "band_edges_from_the_vacuum_eV": {"r²SCAN+rVV10": {"highest_filled": -4.95, "lowest_empty": -3.79}, "HSE06-D3(BJ)": {"highest_filled": -5.14, "lowest_empty": -3.54}}, "dipole_e_Å": -0.17, "positions_Å": "Ga4 6.51 6.51 16.16; As6 8.20 8.20 16.77; As10 7.14 4.30 15.46; As11 4.30 7.14 15.46"}, {"state": "Cl in the gas", "formula": "Cl", "bonded_neighbours_Å": {"Cl1": "none"}, "loewdin_charges_e": {"Cl1": 0.01, "mean of all atoms": 0.01}, "moments_muB": {"molecule": 1.0, "Cl1": 1.0}}]}, "run_times": ["relaxations with the learned potential PET-MAD and D3(BJ), 2 runs (74 to 75 atoms): 33 to 36 s each on 8 vCPUs (AMD EPYC, Intel Xeon).", "r²SCAN+rVV10 relaxation in our DFT code, with the learned potential PET-MAD choosing the steps, 4 runs (74 to 75 atoms): 56 to 545 s each on 16 vCPUs (AMD EPYC, Intel Xeon).", "r²SCAN+rVV10 single point in our DFT code, with a search for lower electronic states, 4 runs (74 to 75 atoms): 168 to 699 s each on 16 vCPUs (AMD EPYC, Intel Xeon, Intel Xeon 6975P-C).", "rev-vdW-DF2 single point in our DFT code, with a search for lower electronic states, 2 runs (74 to 75 atoms): 116 to 262 s each on 16 vCPUs (AMD EPYC).", "RPBE single point in our DFT code, with a search for lower electronic states, 2 runs (74 to 75 atoms): 278 to 601 s each on 16 vCPUs (Intel Xeon).", "HSE06-D3(BJ) single point in our DFT code, with a search for lower electronic states (75 atoms): 30 s on one H100.", "r²SCAN+rVV10 single point in our DFT code, with a search for lower electronic states, 2 runs (74 to 75 atoms): 205 to 397 s each on 32 vCPUs (AMD EPYC).", "HSE06-D3(BJ) single point in our DFT code, with a search for lower electronic states (74 atoms): 2,201 s on 16 vCPUs (Intel Xeon).", "r²SCAN+rVV10 relaxation of a molecule in our DFT code, with the learned potential PET-MAD choosing the steps (1 atoms): 79 s on 8 vCPUs (AMD EPYC).", "r²SCAN+rVV10 single point of a molecule in our DFT code, with a search for lower electronic states, 2 runs (1 atoms): 110 to 112 s each on 8 vCPUs (AMD EPYC).", "rev-vdW-DF2 single point of a molecule in our DFT code, with a search for lower electronic states (1 atoms): 89 s on 8 vCPUs (AMD EPYC).", "RPBE single point of a molecule in our DFT code, with a search for lower electronic states (1 atoms): 29 s on 8 vCPUs (AMD EPYC).", "HSE06-D3(BJ) single point of a molecule in our DFT code, with a search for lower electronic states (1 atoms): 28 s on 8 vCPUs (AMD EPYC).", "ωB97M-V single point of a molecule in our DFT code, with a search for lower electronic states (1 atoms): 81 s on 8 vCPUs (AMD EPYC)."]}